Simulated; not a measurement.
{"formula": "TiPd2CuAu", "space_group": "P2_1/m", "property": "plasma frequency and Fermi velocity", "method": {"name": "r²SCAN", "program": "The DFT code and BoltzTraP2 26.3.1", "known_error": "In our tests on 28 metals, its plasma frequencies missed the measured ones by 13% in the median and were mostly too high, most of all in the magnets Fe and FeSn, at 1.7 and 2.6 times the measured."}, "notes": ["BoltzTraP2 interpolated the bands from 999 irreducible k-points. The sums over the Fermi surface are at 300 K, without spin–orbit coupling. The plasma frequency is Drude's, unscreened. All electrons are taken to have one mean free path λ, which isn't calculated. Correlations that make electrons heavier are left out."], "values": {"plasma_frequency_eV": 3.68, "rms_fermi_velocity_1e5_m_per_s": 3.6, "resistivity_times_mean_free_path_1e-16_ohm_m2": 14.1, "lowest_plasma_frequency_eV": 3.13, "highest_plasma_frequency_eV": 4.21, "resistivity_times_mean_free_path_along_best_axis_1e-16_ohm_m2": 9.89, "resistivity_times_mean_free_path_along_worst_axis_1e-16_ohm_m2": 20.0}, "structure": {"cell": {"a": 6.198, "b": 3.834, "c": 6.241, "beta": 90.9}, "sites": [["Ti", "2e", 0.2302, 0.25, 0.2517], ["Pd", "2e", 0.046, 0.25, 0.8561], ["Pd", "2e", 0.8482, 0.25, 0.4514], ["Cu", "2e", 0.6517, 0.25, 0.0515], ["Au", "2e", 0.4567, 0.25, 0.6735]], "relaxed_in": "r²SCAN", "starting_structure": "a calculated one from the Alexandria database"}, "ground_state": {"method": "r²SCAN", "program": "dft", "energy_above_hull_meV_per_atom": 47, "magnetic_order": "none"}, "notes_on_the_results": {"notes": ["The plasma frequency is 4.21 eV along b, 3.62 at 10° from [10−1] and 3.13 at 11° from [101], with a root mean square of 3.68. On their own k-mesh, these sums have 0.59 states per eV and atom at the Fermi level.", "The resistivity times λ is 9.89 × 10⁻¹⁶ Ω m² along b, 16.4 at 20° from [10−1] and 20.0 at 20° from [101], with a harmonic mean of 14.1."]}, "run_times": {"this_property": ["r²SCAN single point with band energies, 5 runs (10 atoms, 300 k-points): from 9 s (bands at 147 k-points) to 20 s (bands at 999 k-points) on 16 vCPUs (AMD EPYC), summing to 75 s.", "BoltzTraP2, band interpolation and Boltzmann transport, 3 runs (10 atoms, 5 bands): from 3 s (147 irreducible k-points) to 7 s (999 irreducible k-points) on 4 vCPUs (AMD EPYC), summing to 14 s.", "Together these used 21 vCPU-minutes."]}}